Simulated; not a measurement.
{"film": "amorphous In–Ga–Zn oxide (In:Ga:Zn = 1:1:2)", "defect": "one F in place of an O", "series": "F atoms in place of O in amorphous In–Ga–Zn oxide (In:Ga:Zn = 1:1:2), from site to site", "method": "Plane-wave PAW DFT in our DFT code, at the one k-point (¼, ¼, ¼) and at the film's own fixed lattice. r²SCAN found the structures, with the middle of a smooth cutoff at 330 eV in the searches and then at 540 eV. HSE06, DD-PBE0 and HISS are single points at those structures, at 510 eV. DD-PBE0 has 1/ε∞ = 0.28 of exact exchange, by the film's calculated ε∞, and HISS is a double range-separated hybrid. An even number of electrons was relaxed without spin, and then tested for a lower magnetic state in r²SCAN, but not in the hybrids. \"HSE06, relaxed\" is no single point, but has each structure converged again in HSE06. At each charge DFT relaxed starting structures about the site. Where a first round of those gave a form of the wanted sort, with an even number of electrons, a learned potential proposed more. The lowest form of that sort was taken, which needn't be the lowest in the cell. Where hops were searched, it then settled, step by step, into any lower minimum that it reaches with its charge kept, either over less than 0.2 eV or, if that minimum is no hop away, by a way no higher than its lowest hop. The film wasn't annealed about it. At +1 it's the ion F⁻ at the chosen O's site, or within 2.5 Å of it. At −1, r²SCAN searched for a form that traps two further electrons on metals, of which one lies within 4.2 Å of that site or of the ion. Where there is none, or the level (+1/−1) lies over the conduction edge, it's a shallow donor as far as this search shows, and any such trap is at most metastable. Its starts had the ion at or beside its site, so that form and level are for an ion that has had no time to diffuse away. Parting into a neutral vacancy and a distant ion is often lower, and is estimated apart, where both were calculated. That adds the vacancy's formation energy to that of the added ion that is its cell's lowest in r²SCAN, with no interaction or barrier. Charge 0 wasn't searched, since all three traps of one electron that we tested gave it to the band in a larger cell. A formation energy has the Fermi level at the same method's conduction edge, counts F from ½F₂ and O from ½O₂ at rest, and has Kumagai and Oba's correction for a charge's images. A level (q/q′) is the Fermi level at which those charges' lowest forms tie. Unless they say otherwise, levels are counted from the same method's conduction edge in the perfect cell, with its atoms at rest, so a positive one is in the band. The valence edge is that cell's highest filled level, and a level under it means that the holes would rather be in the band. Two charges' forms may lie at different places, and what is calculated from both then includes the energy of that move. The edges are from a 2×2×2 mesh through Γ. Electrons that spread over more than a quarter of the atoms are the band's, and give no value. Atoms' charges and spins, lengths and harmonic wavenumbers are r²SCAN's, the last with all but the defect's own atoms held. A free energy adds the ideal gases, those atoms' modes and an O₂'s spin states, less the chosen O's three modes for each O of the film that those atoms include or replace, and no other change in the film's vibrations or edges. To see whether the glass itself had relaxed, each of r²SCAN's forms was undone and relaxed, which can miss a gain. A form one hop away wasn't, and may include one. It's the end of a hop that was recorded, and others may end lower. In, Ga and Zn count as bonded to O, F or N within 2.65, 2.35 and 2.5 Å, and to Cl within 0.35 more. Two anions are bonded within 2.1 Å, or 2.3 with Cl. A metal's count of O leaves out an added O₂. Its bond to O is broken or made if it passes that length by 0.15 Å on both sides. Coordinates are in Å from the middle of the defect's anions, or from the O that has most of a lone hole, as are a form's distances to the chosen site and to other forms. The film's change leaves out any atom that is added or taken out, with its bonds.", "film's_making": "The film is modelled by 8 cubic, periodic and stoichiometric cells of 162 atoms, with no surface and no hydrogen of their own. A learned potential cooled each from a melt, at 30 K/ps from 1,900 to 700 K, at no pressure. Most compositions were cooled more slowly, but those like this one then tend to crystallise. r²SCAN relaxed the cells to zero pressure, though a cube keeps a shear stress of about 1 GPa, and aged them: it put a vacancy (neutral, and +2) or a proton at each O, or a hydride beside each metal atom, relaxed, undid that and relaxed again, and kept any form that was over 0.04 eV lower with no O–O or metal–metal bond. A wider search can still find lower ones. A sputtered or ALD film isn't made so, and its structure may differ.", "known_errors": "At 30 sites of ten such defects in three compositions, r²SCAN's search was repeated with up to twice the starts and other random shakes. Of their 55 forms, 51 kept their energy within 0.05 eV. The other four differed by 0.3 to 0.5 eV (20 to 35% of r²SCAN's mean gap), two each way, so a search can miss a lower form. The two that fell were among the five traps beside F or Cl, so the level (+1/−1) may well be too high, there by 0.15 eV. In cells four times as large, relaxed again in r²SCAN at the lower cutoff and with no new search, 55 formation energies moved by 0.13 eV, and 39 levels by 0.12 (root mean squares; both about 9% of that gap). Those of charged added O, of two holes and of two trapped electrons moved by up to 0.5. At the same structures, 16 r²SCAN levels differed in VASP by 0.04 eV, and 47 formation energies by 0.08 (root mean squares; 3 and 6% of that gap). From each method's conduction edge, 27 two-electron levels of added O, and of N, F or Cl in an O's place, lay on average 0.60 eV higher in r²SCAN than in the RPA with G₀W₀'s edge, and 0.42 higher in HSE06 (20 and 14% of G₀W₀'s gap). DD-PBE0's and HISS's differed from the RPA's by 2 and 4% of it (root mean squares).", "lab_check": "No energy or level of this defect in an amorphous film was compared with a measurement, so those and their trends with composition are unchecked. In crystals, the enthalpies of making ZnF₂ and GaF₃ from their metals' oxides and F₂, with O₂ given off, were compared with measured ones, at 298 K and with r²SCAN's harmonic modes. HSE06's were 2.5% off (0.05 eV for each F; a root mean square), within our bar of 0.2 eV, r²SCAN's and DD-PBE0's 3%, and HISS's 6%. In crystalline In₂O₃ and ZnO, r²SCAN's search found no form that traps further electrons. That agrees with measured films of In₂O₃ and (Mg,Zn)O, in which F is a shallow donor, though most of their F gives no carrier. HSE06's gap of amorphous InGaZnO₄ is 21% under measured ones, and DD-PBE0's and HISS's are 8 to 9% over.", "cell": {"atoms": "In18 Ga18 Zn36 O90", "side_Å": 12.79, "film's_density_g/cm³": 5.67}, "site": "cell 2, site 115 (InGaZn2), an O that was chosen at random, apart from its cell's others", "that_O_in_the_perfect_film": {"its_metals_(and_how_many_O_each_has)": "Ga at 1.92 Å (4 O), Zn at 1.94 Å (4 O), Zn at 2.03 Å (4 O), In at 2.20 Å (6 O)", "Bader_charge_e": -1.3, "electron's_potential_energy_over_the_mean_at_O_eV": -0.21, "atoms_within_3.5_Å_of_it_xyz": "O 0.00 0.00 0.00; Ga 0.14 -0.78 -1.75; Zn 1.33 0.94 1.05; Zn -1.06 1.48 -0.88; In -0.65 -1.29 1.66; O -1.54 -0.02 -2.13; O 0.63 0.18 2.76; O 1.58 -0.08 -2.57; O 0.17 -2.96 0.82; O -2.15 0.02 2.42; O 2.42 -2.06 -0.63; O 0.06 -2.56 -2.00; O 0.07 2.60 -1.99; O 1.97 2.75 0.61; O -2.83 1.96 -0.26; O -0.80 2.75 1.97; O 3.15 0.18 1.52"}, "cell's_gap_eV": {"r²SCAN": 1.35, "HSE06": 2.46, "DD-PBE0": 3.45, "HISS": 3.37, "HSE06, relaxed": 2.51}, "calculated_static_permittivity_in_the_correction": 11.5, "charges": [{"charge": "+1", "starting_structures": "26", "it_is": "a fluoride ion", "its_anions": [{"atom": "F", "its_metals_(and_how_many_O_each_has)": "Zn at 2.01 Å (3 O), Zn at 2.02 Å (3 O), In at 2.24 Å (5 O)", "Bader_charge_e": -0.79}], "from_the_chosen_site_Å": 0.34, "film's_change": {"furthest_move": "Ga by 1.03 Å", "move_over_0.5_Å": "1 Ga and 1 O", "bonds_made": "1 Ga–O"}, "atoms_within_3.5_Å_xyz": "F 0.00 0.00 0.00; Zn 1.41 0.84 1.15; Zn -1.01 1.23 -1.25; In -0.63 -1.53 1.52; O 0.67 -0.08 2.69; O -1.54 -0.31 -2.31; O -2.10 -0.22 2.24; O 0.20 -3.07 0.53; Ga 0.03 -1.06 -3.00; O 1.61 -0.22 -2.76; O -0.76 2.52 1.85; O 1.98 2.55 0.46; O -2.76 1.69 -0.51; O 0.10 2.40 -2.28; O 3.19 -0.05 1.27", "its_own_atoms'_wavenumbers_cm⁻¹": [394, 290, 183], "formation_energy_eV": {"r²SCAN": -0.87, "HSE06": -0.61, "DD-PBE0": -0.18, "HISS": -0.16, "HSE06, relaxed": -0.58}, "of_which_the_images'_correction_in_r²SCAN_eV": 0.12, "to_add_for_a_free_energy_eV": {"against": "1 bar of F₂ and 0.2 bar of O₂"}}, {"charge": "−1", "starting_structures": "45, of which 33 shared their charge with a band, or had no bond to hold it", "it_is": "a fluoride ion, with two electrons trapped near it", "its_anions": [{"atom": "F", "its_metals_(and_how_many_O_each_has)": "Ga at 2.00 Å (4 O), Zn at 2.07 Å (2 O), Zn at 2.16 Å (4 O)", "Bader_charge_e": -0.8}], "trapped_electrons": {"of_the_highest_filled_level": "Zn with 2 O has 19% (and gains 0.50 e), Zn with 3 O has 17% (and gains 0.40 e), In with 5 O has 7% (and gains 0.27 e)", "closest_of_those_metals": "Zn–Zn at 2.39 Å, against 3.12 in the perfect film"}, "from_the_chosen_site_Å": 2.66, "film's_change": {"furthest_move": "Ga by 1.14 Å", "move_over_0.5_Å": "1 Ga, 2 O and 3 Zn", "bonds_broken": "3 Zn–O", "bonds_made": "1 Ga–O and 2 Zn–O"}, "atoms_within_3.5_Å_xyz": "F 0.00 0.00 0.00; Ga 0.55 -1.69 0.91; Zn -1.78 0.81 0.69; Zn 1.06 1.48 1.16; O 1.24 -0.21 2.18; O -0.06 -2.50 -0.64; Zn 0.40 -1.42 -2.16; O -0.72 2.52 0.65; O -1.05 -0.30 -2.64; O 2.16 2.29 -0.32; O 2.16 -0.62 -2.28; Zn 2.12 1.29 -2.03; O -1.91 0.05 2.58; O 2.36 -2.15 0.65", "its_own_atoms'_wavenumbers_cm⁻¹": [354, 325, 211], "trapped_electrons'_Kohn–Sham_level_from_the_conduction_edge_eV": {"r²SCAN": -0.33, "HSE06": -0.89, "DD-PBE0": -1.75, "HISS": -1.36, "HSE06, relaxed": -0.95}, "formation_energy_eV": {"r²SCAN": 0.8, "HSE06": 0.78, "DD-PBE0": 0.45, "HISS": 0.91, "HSE06, relaxed": 0.74}, "of_which_the_images'_correction_in_r²SCAN_eV": 0.06, "to_add_for_a_free_energy_eV": {"against": "1 bar of F₂ and 0.2 bar of O₂"}}], "between_the_charges'_forms_in_r²SCAN_Å": {"+1 and −1": 2.7}, "levels_from_the_conduction_edge_eV": {"(+1/−1)": {"r²SCAN": 0.83, "HSE06": 0.69, "DD-PBE0": 0.32, "HISS": 0.53, "HSE06, relaxed": 0.66}}, "stablest_of_these_charges_at_the_conduction_edge,_before_any_hop": {"r²SCAN": "+1", "HSE06": "+1", "DD-PBE0": "+1", "HISS": "+1", "HSE06, relaxed": "+1"}, "those_methods_agree_on_it": true, "formation_energy_of_this_site's_bare_vacancy,_before_any_settling_elsewhere,_by_charge_eV": {"+2": {"r²SCAN": 3.5, "HSE06": 3.83, "DD-PBE0": 4.75, "HISS": 4.99, "HSE06, relaxed": 3.88}, "0": {"r²SCAN": 3.93, "HSE06": 3.84, "DD-PBE0": 3.97, "HISS": 4.49, "HSE06, relaxed": 3.83}}, "energy_of_filling_it_from_½F₂,_with_electrons_at_the_conduction_edge_eV": {"from charge 0 to +1": {"r²SCAN": -4.79, "HSE06": -4.45, "DD-PBE0": -4.14, "HISS": -4.64, "HSE06, relaxed": -4.42}, "from charge +2 to +1": {"r²SCAN": -4.37, "HSE06": -4.44, "DD-PBE0": -4.93, "HISS": -5.14, "HSE06, relaxed": -4.46}}, "if_it_parts_into_that_vacancy_and_a_distant_ion": {"added_ions_compared_in_this_cell": 2, "formation_energy_of_the_lowest_at_−1_eV": {"r²SCAN": -3.46, "HSE06": -3.5, "DD-PBE0": -3.98, "HISS": -4.24, "HSE06, relaxed": -3.52}, "its_sum_with_the_neutral_vacancy's_eV": {"r²SCAN": 0.47, "HSE06": 0.34, "DD-PBE0": -0.02, "HISS": 0.25, "HSE06, relaxed": 0.31}, "that_sum_over_the_searched_form_at_−1_eV": {"r²SCAN": -0.33, "HSE06": -0.43, "DD-PBE0": -0.47, "HISS": -0.66, "HSE06, relaxed": -0.43}, "level_(+1/−1)_with_that_sum,_from_the_conduction_edge_eV": {"r²SCAN": 0.67, "HSE06": 0.48, "DD-PBE0": 0.08, "HISS": 0.2, "HSE06, relaxed": 0.45}}, "notes": ["At charge −1, in r²SCAN, the highest filled level lies within 0.55 eV of the conduction edge, so in a larger cell the band may take its electrons.", "At charge −1 the ion lies 2.7 Å from its site, so that form may be better seen as an added ion near a neutral vacancy.", "At charge −1, the film doesn't go back once the defect is undone, but in r²SCAN stays 0.18 eV over where it began.", "In r²SCAN, HSE06, DD-PBE0, HISS and relaxed HSE06 it's a shallow donor here, unless the ion can leave its site behind, and this form at −1 is at most metastable."], "note_on_the_runs": "A run of rough relaxations has up to four, with the time of all and the steps of the longest.", "run_times": ["rough r²SCAN relaxations of a search, in our DFT code, 29 runs (162 atoms): 112 to 1,469 s each on 4 vCPUs (AMD EPYC, Intel Xeon).", "relaxations with a learned potential, and not DFT (162 atoms): 5 s on one shared H100.", "r²SCAN relaxation and single point, in our DFT code, 4 runs (162 atoms): 137 to 246 s each on 8 vCPUs (AMD EPYC, Intel Xeon).", "single points in HSE06, DD-PBE0, HISS, with the search for lower states, in our DFT code, 2 runs (162 atoms): 43 to 52 s each on one H100.", "HSE06 relaxation and single point, in our DFT code, 2 runs (162 atoms): 23 to 41 s each on one H100.", "r²SCAN force constants by finite differences, in our DFT code, 3 runs (162 atoms): 250 to 565 s each on 8 vCPUs (AMD EPYC, Intel Xeon).", "the molecule F₂ in each method, with its modes, in our DFT code (2 atoms): 385 s on 8 vCPUs (Intel Xeon).", "the molecule O₂ in each method, in our DFT code (2 atoms): 54 s on one H200.", "rough r²SCAN relaxations of a search, in our DFT code (162 atoms): 45 s on 8 vCPUs (AMD EPYC).", "single points in HSE06, DD-PBE0, HISS, with the search for lower states, in our DFT code (162 atoms): 46 s on one H200.", "HSE06 relaxation and single point, in our DFT code (162 atoms): 19 s on one H200.", "single points in r²SCAN, HSE06, DD-PBE0, HISS, with the search for lower states, in our DFT code (162 atoms): 120 s on one H200.", "single points in HSE06, with the search for lower states, in our DFT code (162 atoms): 39 s on one H200."]}